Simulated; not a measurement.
{"formula": "DyCu2InO4", "space_group": "P-3m1", "property": "effective masses", "method": {"name": "r²SCAN without spin–orbit coupling or phonons, as the bare bands' conductivity masses, averaged over each edge's carriers at 300 K", "program": "Our DFT code and BoltzTraP2 26.3.1"}, "notes": ["A carrier's mass is the harmonic mean over directions.", "The distance to the next band is the least at one k-point, among the states within 0.1 eV of the edge.", "Spin–orbit coupling on its heavy atoms can change the masses markedly.", "Real 4f levels, which are left out, can lie within the gap, and then take the place of a band edge.", "Coordinates of k are in the reciprocal axes of the conventional cell.", "The remaining notes are on the crystal's structure and ground state.", "Dy is calculated as trivalent, with its 4f electrons held in the core, so their moment and levels are left out. Its PAW file is pslibrary's, regenerated with an added f projector that was set by agreement with VASP.", "r²SCAN binds monovalent Cu in oxides too weakly against divalent Cu and the metal, by about 0.1 eV for each Cu atom in our test against measurement. So it makes Cu₂O unstable against CuO and Cu, though the real one is stable.", "r²SCAN puts Cu's and Ag's filled d levels too high, so such a compound's gap is typically 0.8 to 1.5 eV too narrow, and can close."], "caution": "Some of these results are doubtful; see the notes after them.", "structure": {"cell": {"a": 3.427, "c": 11.421}, "sites": [["Dy", "1a", 0, 0, 0], ["Cu", "2d", "1/3", "2/3", 0.2527], ["In", "1b", 0, 0, 0.5], ["O", "2d", "1/3", "2/3", 0.0942], ["O", "2d", "1/3", "2/3", 0.4124]], "relaxed_in": "r²SCAN", "starting_structure": "a calculated one from the Open Quantum Materials Database"}, "values": {"electron_mass_mₑ": 0.54, "electron_masses_by_direction_mₑ": {"in the ab plane": 0.42, "along c": 1.3}, "electron_density_of_states_mass_mₑ": 0.58, "effective_density_of_conduction_states_at_300_K_per_cm3": 1.1e+19, "conduction_bottom_at": "Γ", "distance_to_the_next_conduction_band_eV": 2.39, "hole_mass_mₑ": 3.2, "hole_masses_by_direction_mₑ": {"in the ab plane": 2.3, "along c": 16}, "hole_density_of_states_mass_mₑ": 11, "effective_density_of_valence_states_at_300_K_per_cm3": 9.1e+20, "valence_top_at": "near k = (0.35, 0.31, 0.5)", "distance_to_the_next_valence_band_eV": 0.0}, "ground_state": {"method": "r²SCAN", "program": "our DFT code", "energy_above_hull_meV_per_atom": 42, "magnetic_order_without_4f_moments": "none"}, "notes_on_the_results": {"notes": ["The gap of these bands, 0.91 eV, is well under HSE06's, 1.90, so their edges may be other states than the real ones, or have other shapes."], "on_the_method": {"known_error": "We have no test on bands as narrow as its holes', whose masses depend strongly on the functional, and whose real carriers often hop as small polarons."}}, "run_times": {"this_property": ["Our DFT code, r²SCAN single point with band energies, 2 runs (8 atoms, 225 k-points): 7 s (bands at 1 k-point) and 19 s (bands at 69 k-points) on 4 vCPUs (Intel Xeon).", "Our DFT code, r²SCAN single point with band energies, 4 runs (8 atoms, 225 k-points): from 9 s (bands at 320 k-points) to 12 s (bands at 260 k-points) on 16 vCPUs (Intel Xeon), summing to 40 s.", "BoltzTraP2, band interpolation and Boltzmann transport (8 atoms, 4 bands, 526 irreducible k-points): 12 s on 4 vCPUs (AMD EPYC).", "Together these used 13 vCPU-minutes."]}}